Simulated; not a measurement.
{"formula": "CdGaAsS", "space_group": "R3m", "property": "point defect", "of": {"defect": "Cd vacancy"}, "method": {"name": "HSE06 supercell at one k-point, with the atoms held where r²SCAN left them after a search in PBEsol, and corrected for its size", "program": "VASP 6.6.1, with our DFT code for the band gap and the permittivities, and pydefect 0.10.1 for the correction", "known_error": "This sort of defect wasn't checked systematically, but donors' levels deeper than 0.1 eV were 0.3 eV from measured ones on average, and anion vacancies' 0.5 eV; it binds localised holes less deeply than our study in r²SCAN, by up to 2 eV in the widest gaps."}, "notes": ["Charges from +2 to −2 were calculated, in a supercell of 48 atoms whose images lie 10.8 Å apart. There, at one mean-value k-point, away from Γ, VASP relaxed 23 defect structures with PBEsol, and then, with r²SCAN, the best at each charge that the defect held. A relaxation stops, often at its first step in the second functional, once it is predicted to gain under 4 meV more in the first or 8 meV in the second, and that gain is counted. One that runs out of steps may have up to 50 meV left. The size correction (after Kumagai and Oba) uses a static permittivity of 11.3 to 11.7 by axis.", "At a charge of 0 or above, the vacancy's holes can bond the anions around it in many ways. So further starting structures brought those anions together, or moved one towards the empty site. The most promising new structures, if any, were also relaxed in r²SCAN, and count where it finds them clearly lower. A still lower one isn't ruled out."], "caution": "Some of these results are doubtful; see the notes after them.", "values": {"host_band_gap_eV": 1.39, "stable_charges": [0, -1, -2], "further_charges_may_be_stable": true, "transition_levels": [{"charges": "0/-1", "above_valence_band_eV": null, "below_conduction_band_eV": null}, {"charges": "-1/-2", "above_valence_band_eV": 0.74, "below_conduction_band_eV": 0.65}]}, "structure": {"cell": {"a": 4.05, "c": 20.212}, "sites": [["Cd", "3a", 0, 0, 0], ["Ga", "3a", 0, 0, 0.4996], ["As", "3a", 0, 0, 0.8709], ["S", "3a", 0, 0, 0.3844]], "relaxed_in": "r²SCAN", "starting_structure": "a calculated one, made by putting other elements into a structure from the Materials Project or the Crystallography Open Database and relaxing it with the learned potential PET-OMat"}, "ground_state": {"method": "r²SCAN", "program": "our DFT code", "energy_above_hull_meV_per_atom": 12, "magnetic_order": "none"}, "notes_on_the_results": {"notes": ["VASP then ran HSE06 on three of the defect's structures and on the perfect cell, with the atoms held. Those are the states that were stable in r²SCAN or might become so, and the hybrid hasn't tested any other charge. The valence-band top is the perfect cell's highest level, moved by r²SCAN's step from its k-point to the true top, and the gap of 1.4 eV is HSE06's by our DFT code.", "As the Fermi level rises through the gap, the defect's charge goes from 0 to −1, then −2. (0/−1) isn't settled: at a charge of 0, a further hole may well be held like the one before it, but this method can't show by how much. (−1/−2) lies 0.74 eV above the valence-band top and 0.65 eV below the conduction-band bottom. It isn't known whether the defect can turn positive.", "Counting from the valence-band top, the study from r²SCAN's energies, in the same gap, has (0/−1) not settled; (−1/−2) at 0.86 eV. That study's energy at a charge of −1 isn't plain r²SCAN's, whose self-interaction tends to spread a carrier. The trapped hole's energy is taken from its orbital, as calculated in the same structure without that carrier.", "At a charge of −2, its 3 nearest S (at first 2.56 Å away) move about 0.2 Å inwards, and its nearest As (at first 2.61 Å away) moves about 0.25 Å inwards. At a charge of −1, with one unpaired electron and 75% of the atoms' spin on one As, its 3 nearest S (at first 2.56 Å away) move about 0.2 Å inwards, and its nearest As (at first 2.61 Å away) moves about 0.2 Å outwards.", "With self-interaction taken out, the study in r²SCAN traps a hole 0.86 eV from the valence-band top, at a charge of −1. Methods can differ by half an eV or more on such a carrier, even on one structure.", "The study in r²SCAN has these doubts, which the hybrid hasn't tested. With the Fermi level at the valence-band top, Ga on Cd's site and a distant vacancy of Ga together cost 1.0 eV less, so there this vacancy may turn into such a pair.", "The remaining notes are on the crystal's structure and ground state.", "At its size, the gap in r²SCAN is typically 20 to 40% too narrow, by our tests, and can be under half the real one."]}, "run_times": {"this_property": ["Our DFT code, r²SCAN single point (4 atoms, 108 k-points): 4 s on 4 vCPUs (AMD EPYC 9R45).", "Our DFT code, HSE06 single point with band energies (4 atoms, 196 k-points, bands at 2 k-points): 58 s on 16 vCPUs (Intel Xeon).", "Our DFT code, r²SCAN single point with band energies (4 atoms, 196 k-points, bands at 4 k-points): 4 s on 4 vCPUs (AMD EPYC).", "Our DFT code, r²SCAN DFPT Γ-point phonons, permittivity and Born charges with their ground state (4 atoms, 256 k-points, further k-points of its own for the field's response): 25 s on 16 vCPUs (AMD EPYC).", "pydefect, finite-size charge corrections, 30 runs: 1 to 4 s each on 4 vCPUs (AMD EPYC), summing to 66 s.", "Its runs, timed or not, include those on the perfect crystal, and the semilocal search for the defect's structures."]}}